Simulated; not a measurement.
{"material": "amorphous SiO₂/largely crystalline HfO₂ with an oxide layer of 75% Ta and 25% Lu", "family": "dipole layers between amorphous silica and largely crystalline hafnia", "design": {"dopant": "Lu", "codopant": "Ta", "share": 75}, "added_cations_1e14_per_cm2": {"Lu": 1.81, "Ta": 5.44}, "method": "Learned potentials made this structure. NEP89 quenched the two films, and PET-MAD relaxed them, and then, with every mass set to 25 u, melted the middle of the stack at 5000 K, held it at 3200 K for 4.5 ps, cooled it to 1400 K in 9 ps and then to 100 K, and relaxed it. r²SCAN at 500 eV (PAW, Γ point, dipole correction) then relaxed it for up to 12 steps, towards 0.12 eV/Å. Atoms tagged 0 stayed where the potentials put them, and those tagged 2 moved as one body. The undoped stacks' and crystalline oxides' values were calculated beforehand in the DFT code, with the same PAW files. A threshold shift is the vacuum step of a blank, which is the same stack with a layer of HfO₂, less this stack's.", "check_against_measurements": "This method missed its check: for six elements, differences between mean shifts were 0.32 V off, where 0.25 was allowed and predicting no change gives 0.44. That supports a large change's direction, and not its size. The other quantities are unchecked. No measured shift was compared for Lu.", "limits": "There is no silicon channel, gate metal or fixed charge, and the layer was put at the interface by hand. The potentials have no explicit long-range electrostatics. PET-MAD's energies favour large dipoles more than r²SCAN's do, so it probably exaggerates differences between layers. The slab's free faces can set its gap. The melt's height is fixed by an assumed volume for each oxide, which the added thickness mostly repeats.", "note": "This is one small glass. Its step scatters from glass to glass by 0.6 to 1.2 V, depending on the layer, so only the mean of many is a prediction. A state's shares are as the DFT code divides it among the atoms, and another division would give other shares.", "zero_of_the_shifts": "The blank only adds HfO₂ to HfO₂, which should shift nothing, yet its vacuum step lies 0.26 ± 0.05 V from that of the stack with no layer, for an unknown cause. So the zero of these shifts is unsure by about that much, and those from the blank were mostly more negative than the measured ones.", "threshold_shift_of_all_cells_V": {"mean": 0.035, "standard_error": 0.078, "cells": 127, "mean_from_the_stack_with_no_layer": 0.296}, "r2SCAN": {"vacuum_step_hafnia_less_silica_eV": -2.488, "slab_gap_eV": 3.292, "highest_filled_state_shares": {"O": 0.88, "Si": 0.03, "Hf": 0.0, "Ta": 0.0, "Lu": 0.09}, "lowest_empty_state_shares": {"O": 0.38, "Si": 0.0, "Hf": 0.59, "Ta": 0.03, "Lu": 0.0}, "threshold_shift_V": 1.317, "largest_force_left_eV_per_angstrom": 0.08, "dopants": {"Lu": {"effective_coordination_number": 5.33, "oxygen_bond_angstrom": 2.197, "share_of_its_oxygens_on_Si": 0.45, "share_of_its_oxygens_on_Hf": 0.27}, "Ta": {"effective_coordination_number": 4.64, "oxygen_bond_angstrom": 1.924, "share_of_its_oxygens_on_Si": 0.04, "share_of_its_oxygens_on_Hf": 0.64}}, "Si_O_Si_bridges": 47, "oxygens_on_one_Si": 3, "O_O_bonds": 0}, "structure_from_the_learned_potentials": {"cell_angstrom": [10.5, 10.5, 30.0], "elements": "O O O O O Si Si O O O O O O O Si O O Si O O O Si Si Si Si O O Si O O O Si O Si O O O O O O O Si O O O Si O Si O O Si Si O O Si O Si O O Si Si O O O Si O Si O O Si O Si Hf Hf Hf Hf Hf O O O O Hf O O Hf O Hf Hf Hf O O O O Hf O Hf O O O O O O O O O O O O O O O Hf Hf O Hf O Hf O O O Hf O Hf O O O O Hf O Hf O Hf Hf Hf O O O O O O O O O Hf O O Ta O O Lu O Ta Ta O O Lu O O O O O O Ta O Ta O O O O Ta", "tags": "11101111001111100001111010001011000001101101100001000001001011000110000121212121212221212211122211122221221121121221221211112211111121221221221111111111111111111111111111", "positions_angstrom": [[3.264, 8.592, 12.76], [2.333, 7.562, 10.557], [2.491, 4.652, 10.106], [6.349, 4.383, 5.956], [6.803, 9.032, 9.337], [3.228, 7.206, 11.865], [2.071, 4.492, 11.664], [2.535, 5.857, 12.459], [3.03, 7.819, 6.308], [0.044, 4.913, 8.686], [0.152, 0.195, 10.244], [9.65, 9.823, 12.635], [7.361, 0.01, 11.28], [6.756, 5.186, 11.778], [2.984, 10.107, 12.196], [4.617, 9.996, 6.476], [5.6, 1.878, 5.962], [1.66, 4.864, 8.743], [2.139, 3.711, 7.71], [7.354, 8.595, 16.847], [7.232, 7.822, 11.628], [6.667, 3.592, 11.549], [2.479, 8.854, 9.593], [7.954, 4.515, 6.22], [6.298, 6.602, 11.125], [3.749, 8.804, 8.657], [10.024, 2.492, 7.642], [2.183, 3.877, 6.089], [6.478, 3.094, 10.046], [4.959, 3.397, 8.035], [1.572, 0.192, 12.656], [9.636, 3.335, 11.81], [3.728, 3.622, 5.659], [8.817, 10.15, 6.356], [9.662, 0.844, 5.624], [1.021, 2.878, 5.494], [1.15, 9.013, 8.655], [5.41, 3.056, 12.499], [6.44, 6.454, 9.515], [2.187, 6.271, 8.147], [0.523, 4.202, 11.564], [4.077, 2.257, 11.921], [5.723, 0.973, 8.435], [9.21, 8.654, 10.086], [2.885, 10.065, 10.582], [6.803, 7.678, 8.507], [1.872, 5.429, 5.681], [10.202, 9.527, 9.139], [5.679, 7.827, 7.338], [4.058, 0.774, 12.602], [5.149, 3.364, 6.408], [10.038, 2.383, 6.014], [9.385, 9.998, 7.857], [8.171, 4.303, 7.835], [5.798, 0.552, 6.853], [4.17, 2.113, 10.311], [9.48, 3.697, 8.584], [8.848, 3.365, 5.474], [10.094, 1.799, 12.257], [4.233, 8.568, 7.143], [7.726, 9.087, 10.687], [9.233, 3.291, 10.143], [7.244, 10.468, 6.473], [8.555, 5.945, 5.703], [9.135, 7.288, 6.423], [2.83, 3.203, 12.314], [5.325, 2.347, 9.196], [8.223, 7.359, 7.782], [0.26, 7.228, 6.6], [1.817, 6.752, 6.636], [8.934, 8.699, 5.621], [0.16, 0.288, 11.878], [0.873, 1.314, 24.09], [9.853, 4.86, 20.424], [3.468, 3.065, 23.005], [10.115, 8.157, 20.373], [8.716, 6.565, 22.982], [2.526, 1.848, 18.328], [2.351, 4.813, 22.709], [6.19, 6.709, 19.82], [7.596, 4.816, 22.697], [7.511, 9.898, 18.723], [4.838, 3.069, 24.478], [7.28, 10.059, 24.515], [6.132, 1.313, 24.101], [6.454, 9.869, 20.584], [3.468, 6.566, 23.002], [8.32, 3.172, 17.356], [8.714, 10.064, 22.981], [2.025, 3.062, 24.526], [4.972, 9.38, 15.718], [9.924, 2.062, 18.236], [3.8, 7.85, 18.624], [6.133, 4.814, 24.098], [10.083, 3.064, 24.457], [0.877, 4.812, 24.092], [9.07, 6.805, 14.089], [1.085, 5.424, 14.887], [2.761, 3.532, 16.551], [4.878, 1.321, 22.52], [4.878, 8.315, 22.518], [7.282, 6.565, 24.513], [2.023, 6.565, 24.519], [9.196, 10.039, 20.713], [7.597, 8.314, 22.694], [10.125, 1.318, 22.5], [8.993, 3.098, 20.956], [1.12, 8.34, 19.123], [10.126, 8.318, 22.502], [5.99, 6.456, 17.027], [4.835, 1.408, 19.196], [6.134, 8.312, 24.097], [7.729, 6.632, 18.052], [7.281, 3.066, 24.515], [0.877, 8.316, 24.089], [3.684, 6.595, 20.829], [3.466, 10.068, 23.001], [4.837, 10.068, 24.473], [0.838, 3.767, 19.69], [2.022, 10.065, 24.522], [4.394, 2.77, 17.69], [8.829, 6.578, 20.879], [6.162, 1.506, 20.699], [6.266, 3.44, 20.625], [10.084, 6.566, 24.456], [4.837, 6.566, 24.478], [9.556, 4.171, 13.358], [2.196, 6.703, 19.184], [4.182, 4.512, 18.762], [5.155, 5.052, 20.357], [3.388, 2.849, 20.933], [1.094, 3.36, 17.799], [8.714, 3.065, 22.982], [9.798, 1.431, 20.198], [2.35, 1.317, 22.707], [10.125, 4.813, 22.504], [4.906, 1.65, 16.02], [2.352, 8.318, 22.709], [4.876, 4.819, 22.519], [7.77, 1.324, 19.493], [10.081, 10.07, 24.455], [7.596, 1.314, 22.704], [10.073, 9.16, 15.749], [4.992, 8.417, 20.285], [7.961, 2.913, 12.198], [4.758, 6.854, 11.526], [6.318, 0.294, 15.676], [5.633, 9.221, 18.426], [7.477, 0.78, 17.079], [8.147, 0.741, 12.977], [10.129, 3.848, 16.468], [4.906, 7.973, 16.984], [2.909, 1.25, 20.113], [8.66, 8.229, 18.928], [8.539, 4.78, 18.648], [5.932, 3.506, 14.985], [3.387, 7.112, 16.196], [1.152, 0.731, 20.261], [4.234, 4.812, 14.906], [7.498, 9.69, 14.493], [0.792, 6.334, 20.557], [1.689, 5.482, 17.663], [9.585, 5.154, 14.897], [8.975, 6.549, 16.517], [2.702, 5.362, 15.808], [7.922, 4.173, 15.515], [3.649, 10.067, 20.818], [6.293, 3.385, 17.26], [6.827, 1.625, 14.437], [8.656, 8.275, 15.323]]}, "structure_after_r2SCAN": {"cell_angstrom": [10.5, 10.5, 30.0], "elements": "O O O O O Si Si O O O O O O O Si O O Si O O O Si Si Si Si O O Si O O O Si O Si O O O O O O O Si O O O Si O Si O O Si Si O O Si O Si O O Si Si O O O Si O Si O O Si O Si Hf Hf Hf Hf Hf O O O O Hf O O Hf O Hf Hf Hf O O O O Hf O Hf O O O O O O O O O O O O O O O Hf Hf O Hf O Hf O O O Hf O Hf O O O O Hf O Hf O Hf Hf Hf O O O O O O O O O Hf O O Ta O O Lu O Ta Ta O O Lu O O O O O O Ta O Ta O O O O Ta", "tags": "11101111001111100001111010001011000001101101100001000001001011000110000121212121212221212211122211122221221121121221221211112211111121221221221111111111111111111111111111", "positions_angstrom": [[3.265, 8.572, 12.747], [2.352, 7.536, 10.545], [2.42, 4.634, 10.138], [6.349, 4.383, 5.956], [6.81, 9.026, 9.344], [3.219, 7.176, 11.866], [1.999, 4.486, 11.694], [2.485, 5.851, 12.479], [3.03, 7.819, 6.308], [0.044, 4.913, 8.686], [0.12, 0.181, 10.277], [9.576, 9.819, 12.688], [7.325, -0.035, 11.318], [6.764, 5.15, 11.754], [2.938, 10.08, 12.194], [4.617, 9.996, 6.476], [5.6, 1.878, 5.962], [1.66, 4.864, 8.743], [2.139, 3.711, 7.71], [6.999, 8.663, 16.883], [7.22, 7.785, 11.622], [6.622, 3.562, 11.544], [2.477, 8.837, 9.588], [7.954, 4.515, 6.22], [6.284, 6.57, 11.114], [3.749, 8.804, 8.657], [10.024, 2.492, 7.642], [2.183, 3.877, 6.089], [6.448, 3.065, 10.046], [4.959, 3.397, 8.035], [1.518, 0.125, 12.677], [9.571, 3.297, 11.815], [3.728, 3.622, 5.659], [8.817, 10.15, 6.356], [9.662, 0.844, 5.624], [1.021, 2.878, 5.494], [1.15, 9.013, 8.655], [5.328, 3.068, 12.472], [6.408, 6.453, 9.505], [2.187, 6.271, 8.147], [0.445, 4.214, 11.686], [4.005, 2.244, 11.881], [5.723, 0.973, 8.435], [9.213, 8.645, 10.094], [2.841, 10.053, 10.585], [6.803, 7.678, 8.507], [1.872, 5.429, 5.681], [10.202, 9.527, 9.139], [5.679, 7.827, 7.338], [4.001, 0.772, 12.585], [5.149, 3.364, 6.408], [10.038, 2.383, 6.014], [9.385, 9.998, 7.857], [8.171, 4.303, 7.835], [5.798, 0.552, 6.853], [4.119, 2.103, 10.279], [9.48, 3.697, 8.584], [8.848, 3.365, 5.474], [10.054, 1.782, 12.295], [4.233, 8.568, 7.143], [7.726, 9.057, 10.697], [9.228, 3.281, 10.146], [7.244, 10.468, 6.473], [8.555, 5.945, 5.703], [9.135, 7.288, 6.423], [2.76, 3.173, 12.303], [5.297, 2.335, 9.184], [8.223, 7.359, 7.782], [0.26, 7.228, 6.6], [1.817, 6.752, 6.636], [8.934, 8.699, 5.621], [0.098, 0.262, 11.913], [0.39, 1.328, 24.133], [9.372, 4.862, 20.453], [2.984, 3.078, 23.048], [9.66, 8.169, 20.412], [8.233, 6.578, 23.024], [2.102, 1.836, 18.363], [1.868, 4.827, 22.752], [5.707, 6.681, 19.883], [7.113, 4.829, 22.74], [7.104, 9.896, 18.765], [4.355, 3.082, 24.521], [6.797, 10.072, 24.558], [5.649, 1.326, 24.144], [6.006, 9.866, 20.625], [2.985, 6.58, 23.045], [7.915, 3.166, 17.356], [8.231, 10.078, 23.024], [1.542, 3.076, 24.569], [4.637, 9.368, 15.71], [9.489, 2.053, 18.262], [3.352, 7.889, 18.652], [5.65, 4.828, 24.141], [9.6, 3.078, 24.5], [0.394, 4.826, 24.135], [8.763, 6.78, 14.163], [0.756, 5.401, 14.919], [2.354, 3.488, 16.585], [4.395, 1.334, 22.562], [4.395, 8.328, 22.561], [6.798, 6.578, 24.556], [1.54, 6.578, 24.561], [8.74, 10.051, 20.726], [7.114, 8.327, 22.737], [9.642, 1.331, 22.543], [8.516, 3.11, 21.006], [0.67, 8.383, 19.175], [9.642, 8.332, 22.545], [5.572, 6.504, 17.063], [4.395, 1.413, 19.233], [5.651, 8.326, 24.14], [7.289, 6.618, 18.106], [6.798, 3.079, 24.558], [0.394, 8.329, 24.132], [3.189, 6.594, 20.854], [2.983, 10.081, 23.044], [4.354, 10.081, 24.516], [0.352, 3.74, 19.733], [1.539, 10.079, 24.565], [4.001, 2.718, 17.664], [8.36, 6.583, 20.932], [5.71, 1.494, 20.74], [5.79, 3.433, 20.73], [9.601, 6.579, 24.499], [4.354, 6.58, 24.521], [9.355, 4.148, 13.374], [1.742, 6.749, 19.201], [3.803, 4.443, 18.764], [4.663, 5.02, 20.396], [2.912, 2.882, 20.969], [0.689, 3.352, 17.846], [8.231, 3.079, 23.025], [9.346, 1.469, 20.221], [1.866, 1.33, 22.75], [9.642, 4.826, 22.547], [4.605, 1.609, 16.017], [1.869, 8.332, 22.751], [4.392, 4.833, 22.562], [7.313, 1.335, 19.541], [9.598, 10.084, 24.498], [7.113, 1.328, 22.746], [9.792, 9.072, 15.901], [4.546, 8.416, 20.308], [7.891, 2.825, 12.173], [4.748, 6.778, 11.562], [6.033, 0.24, 15.67], [5.229, 9.207, 18.466], [7.121, 0.796, 17.111], [8.044, 0.711, 13.036], [9.745, 3.862, 16.518], [4.474, 8.001, 17.0], [2.456, 1.268, 20.147], [8.223, 8.207, 18.975], [8.086, 4.773, 18.69], [5.591, 3.434, 14.956], [2.985, 7.103, 16.221], [0.696, 0.755, 20.304], [3.892, 4.756, 14.984], [7.272, 9.656, 14.522], [0.312, 6.331, 20.537], [1.326, 5.455, 17.712], [9.258, 5.107, 14.904], [8.532, 6.516, 16.59], [2.349, 5.326, 15.855], [7.569, 4.127, 15.477], [3.19, 10.077, 20.856], [5.909, 3.386, 17.262], [6.562, 1.562, 14.436], [8.365, 8.24, 15.421]]}, "run_times": ["melt and quench of 2 cells with the learned potential PET-MAD, 64 runs (170 atoms): 3,289 to 6,056 s each on 4 vCPUs (AMD EPYC, Intel Xeon).", "r²SCAN relaxation, 127 runs (170 atoms): 133 to 1,243 s each on 16 vCPUs (AMD EPYC, Intel Xeon).", "HSE06 single point, 4 runs (170 atoms): 658 to 1,104 s each on 16 vCPUs (AMD EPYC, Intel Xeon)."]}